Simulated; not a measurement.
{"formula": "Fe2CoSi", "space_group": "P4mm", "property": "relaxed structure and formation energy", "method": {"name": "r²SCAN", "program": "dft", "known_error": "On magnetic metals in our tests, it missed measured formation enthalpies by 0.08 eV per atom and volumes by 2% on average. Its competing phases and elements may have used any of our builds. Put on one zero, their energies agreed within 0.13 meV per atom in nine of ten, but about one magnetic run in fifty ended in another state."}, "notes": ["A learned potential took the relaxation's first steps, and DFT finished it. No distortion of lower symmetry was looked for, except any that an order of spins or orbitals brings, so the crystal may be unstable against one.", "The hull is built from a list of measured and predicted phases of these elements, in the same method. Most of those were relaxed by a learned potential and then loosely by DFT, which in a few left the potential's cell as it was.", "In our tests the cohesive energies of 22 transition metals missed by 0.4 eV per atom on average, and a compound carries its elements' errors in proportion.", "The states at the Fermi level are averaged over about 0.1 eV.", "A label such as Fe1 counts that element's sites, in the structure's order.", "The formation energy is relative to ferromagnetic bcc Fe, ferromagnetic fcc Co (lower in r²SCAN than its usual form) and diamond Si.", "r²SCAN puts the magnetic metals Cr, Fe and Co too low in energy beside many of their compounds, so one that has been made can seem unstable, most of all where that element is among its competing phases. In our tests, the formation energies of CoSb, Co₂P, Zr₂Co, HfCo₂, FeGe, FeSi and Cr₃Si lay about 0.1 to 0.2 eV per atom above measured ones, but those of Pt's alloys with Cr or Fe (CrPt₃, FePt, FePt₃ and Fe₃Pt) lay about as far below.", "r²SCAN can give a metal moments that are too large, or that the real one lacks, and can choose the wrong order."], "structure": {"cell": {"a": 2.836, "c": 5.447}, "sites": [["Fe", "1a", 0, 0, 0], ["Fe", "1b", 0.5, 0.5, 0.2536], ["Co", "1a", 0, 0, 0.5169], ["Si", "1b", 0.5, 0.5, 0.7608]], "relaxed_in": "r²SCAN", "before_relaxation": {"source": "a calculated one from the Alexandria database", "space_group": "P4mm", "cell": {"a": 2.83, "c": 5.512}, "sites": [["Fe", "1a", 0, 0, 0], ["Fe", "1b", 0.5, 0.5, 0.2534], ["Co", "1a", 0, 0, 0.5174], ["Si", "1b", 0.5, 0.5, 0.7602]]}}, "values": {"formation_energy_eV_per_atom": -0.226, "energy_above_hull_meV_per_atom": 102, "cohesive_energy_eV_per_atom": 4.91, "band_gap_eV": 0.0, "states_at_fermi_level_per_eV_per_atom": 0.28, "unenhanced_sommerfeld_coefficient_mJ_per_K2_per_mol_of_atoms": 0.65, "density_g_per_cm3": 7.53, "volume_Å3_per_atom": 10.95, "magnetic_order": "antiferromagnetic", "kind_of_order_is_decided_in_this_method": true, "net_moment_μB_per_formula_unit": 0.0, "dimensions_of_bonding": 3, "is_polar": true, "nearest_neighbours_Å": {"Fe–Si": 2.39, "Co–Si": 2.41, "Fe–Fe": 2.44}, "neighbours": {"Fe1": "4 Si at 2.39 Å, 8 Fe (4 at 2.44 and 4 at 2.84 Å) and 2 Co at 2.63 and 2.82 Å", "Fe2": "8 Fe (4 at 2.44 and 4 at 2.84 Å), 4 Co at 2.47 Å and 2 Si at 2.68 and 2.76 Å", "Co": "4 Si at 2.41 Å, 6 Fe (4 at 2.47, 1 at 2.63 and 1 at 2.82 Å) and 4 Co at 2.84 Å", "Si": "6 Fe (4 at 2.39, 1 at 2.68 and 1 at 2.76 Å) and 4 Co at 2.41 Å"}, "shortest_distances_of_other_pairs_Å": {"Si–Si": 2.84}, "lowest_mixture_of_other_formulas": [{"formula": "Fe3Co3Si2", "space_group": "R3m", "share_of_atoms": 0.667, "formation_energy_eV_per_atom": -0.383, "structure_is_from": "the Materials Project"}, {"formula": "Fe3Si", "space_group": "Pm-3n", "share_of_atoms": 0.333, "formation_energy_eV_per_atom": -0.217, "structure_is_from": "our own calculations"}], "energy_above_that_mixture_meV_per_atom": 102}, "measured": ["Measured on CoFe2Si (F-43m): saturation moment per atom 1.3 μB (polycrystal, 1.8 K, SQUID magnetometry).", "Measured on Fe2CoSi (inverse Heusler Xa (Hg2CuTi type), F-43m): saturation moment per atom 1.248 μB."], "notes_on_the_results": {"notes": ["Another structure of this formula, one from the Materials Project in space group F-43m, lies 89 meV per atom below the crystal. That structure has a formation energy of −0.315 eV per atom and 10.8 Å³ per atom, and is listed with 4 atoms in its primitive cell. On its own mesh of k-points, that structure's gap is zero in r²SCAN.", "The Fe₃Si in the mixture lies 15 meV per atom below a measured form, which is in space group Fm-3m (COD 9015475).", "Its electrons could fill whole bands, but these overlap the next by at least 1.29 eV."]}, "run_times": {"relaxation_and_ground_state": ["The learned potential PET-OMat, first guess at the structure, which DFT may not use (4 atoms): 8 s on 4 vCPUs (Intel Xeon).", "r²SCAN single point, 21 runs: from 6 s (4 atoms, 192 k-points, spin-polarised) to 26 s (8 atoms, 512 k-points, spin-polarised, light settings) on 4 vCPUs, summing to 5.2 min.", "r²SCAN single point, 5 runs (8 atoms, spin-polarised): from 7 s (512 k-points, light settings) to 44 s (2,312 k-points) on 16 vCPUs, summing to 74 s.", "r²SCAN relaxation (4 atoms, 968 k-points, spin-polarised, 7 steps): 22 s on 4 vCPUs (AMD EPYC).", "r²SCAN relaxation, 3 runs (spin-polarised): from 7 s (8 atoms, 484 k-points, 7 steps) to 15 s (4 atoms, 4,624 k-points, 5 steps) on 16 vCPUs (AMD EPYC), summing to 35 s.", "r²SCAN single point with band energies (8 atoms, 2,312 k-points, bands at 241 k-points, spin-polarised): 21 s on 16 vCPUs (AMD EPYC).", "Together these used 57 vCPU-minutes."]}}